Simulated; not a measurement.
{"formula": "Rh6Zn5Ga", "space_group": "Cmmm", "property": "optical response and colour of a metal", "method": {"name": "r²SCAN", "program": "dft", "known_error": "In our tests on 21 metals, its reflectance near 633 nm missed the measured one by 4 percentage points in the median, but by 19 to 28 in copper, TiN and AuAl₂, and in an earlier test by 38 in VN."}, "notes": ["The spectrum is that of independent particles, without local fields or spin–orbit coupling. The free electrons' damping isn't calculated, but taken as 0.1 eV. The transitions between bands are smeared by 0.1 eV, and their lifetimes, which would smooth peaks and dips, are left out.", "A reflectance is a flat surface's at normal incidence, and the colour is that of its mirror reflection in daylight. They and ε are means over polarisations. The film is free-standing and has that mean ε, and the sunlight is AM1.5G. The sphere is far smaller than the wavelength, and a value for a range is a mean over photon energy. The dip is the lowest clear local minimum from 390 to 750 nm, and its place is only rough.", "The lowest plasmon is taken as the first energy at which ε₁ rises through zero with an ε₂ under 2, or under 5 if that zero is sharp. The strongest peak of energy loss can lie far higher. Over 8 eV ε₁ often grazes zero, so the plasmon can be many eV wide, and another zero could have counted. Its energy hasn't been tested against measurement."], "values": {"unscreened_plasma_energy_of_free_electrons_eV": 6.69, "least_unscreened_plasma_energy_over_polarisations_eV": 6.59, "polarisation_of_plasmon_and_onset": "none, as they are those of the mean ε", "lowest_plasmon_eV": 15.94, "interband_onset_eV": null, "reflectance_percent": {"450 nm": 50, "550 nm": 48, "633 nm": 45, "650 nm": 45}, "permittivity_at_633_nm": {"ε1": 0.31, "ε2": 12}, "dip_in_reflectance": {"wavelength_nm": 620, "reflectance_percent": 45}, "interband_ε2": {"0.5 eV": 25, "0.75 eV": 14, "1 eV": 12, "1.25 eV": 10, "1.5 eV": 9.1, "2 eV": 12, "3 eV": 12, "5 eV": 4.1}, "colour_CIELAB": {"L*": 75, "a*": -2, "b*": -3, "C*": 3}, "sunlight_absorbed_by_an_opaque_piece_percent": 37, "daylight_through_a_10_nm_film_percent": 30, "width_of_hyperbolic_range_eV": 0.0, "absorption_of_a_small_sphere_in_water_um2_per_um3": {"400 to 700 nm": 19, "700 to 1350 nm": 8.1}, "mean_interband_ε2_from_800_to_2500_nm": 13}, "structure": {"cell": {"a": 4.221, "b": 12.663, "c": 5.976}, "sites": [["Rh", "4k", 0, 0, 0.2536], ["Rh", "8n", 0, 0.335, 0.2506], ["Zn", "2b", 0.5, 0, 0], ["Zn", "4i", 0, 0.1668, 0], ["Zn", "4j", 0, 0.1695, 0.5], ["Ga", "2c", 0.5, 0, 0.5]], "relaxed_in": "r²SCAN", "starting_structure": "a calculated one from the Alexandria database"}, "ground_state": {"method": "r²SCAN", "program": "dft", "energy_above_hull_meV_per_atom": 0, "magnetic_order": "none"}, "notes_on_the_results": {"notes": ["The free electrons' plasma energy is 6.69 eV (6.8 along a, 6.6 along b and 6.6 along c). The mean ε₁ first rises through zero at 1.92 eV, but with an ε₂ of 12 that is too damped to count as a plasmon. The lowest zero that is sharp, or has little loss, is the plasmon at 15.94 eV.", "Up to 8 eV, the mean ε₂ of the transitions between bands has local peaks of 15 at 2.4 eV and 8.6 at 5.9 eV. It is already over 1 at 0.3 eV, the lowest energy that is looked at, so no onset is given. A clear window, in which it stays under 1 just above the plasmon, is looked for only where the plasmon lies under 5 eV.", "Between 0.5 and 5 eV, a small sphere of it in water absorbs with its most prominent peak at 4.46 eV, where its cross-section for each volume is 72 μm² per μm³ and ε is −0.80 + 5.2i. The sphere's plasmon needs ε₁ near −3.5 and a small ε₂."]}, "run_times": {"this_property": ["r²SCAN single point with independent-particle optics (12 atoms, 420 k-points, 210-point k-mesh for the optics, 171 bands, k·p interpolation between the k-points): 4.4 min on 4 vCPUs (AMD EPYC)."]}}